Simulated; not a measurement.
{"formula": "Ce3Co11B4", "space_group": "P6/mmm", "property": "magnetic moments under pressure", "method": {"name": "r²SCAN, from cells of slightly less and more volume with the shape and atoms relaxed, at 0 K", "program": "dft", "known_error": "In our tests of r²SCAN on three strongly magnetic metals, the net moment's fall with pressure was within 12% of the measured one in two of them, but three times too small in YFe₂, and in 29 crystals whose d ln m/d ln V was 1 or more, another meta-GGA found no magnetic order in half, and typically differed by a factor of two in the rest."}, "notes": ["The remaining notes are on the crystal's structure and ground state.", "r²SCAN leaves the 4f electron of trivalent Ce at the Fermi level, which can make an insulator a metal. A partly filled 4f shell has several states in r²SCAN, and a calculation can end in one that is up to 0.1 eV per atom above the lowest. r²SCAN puts the magnetic metals Cr, Fe and Co too low in energy beside many of their compounds, so one that has been made can seem unstable, most of all where that element is among its competing phases.", "r²SCAN can give a metal moments that are too large, or that the real one lacks, and can choose the wrong order."], "caution": "Some of these results are doubtful; see the notes after them.", "structure": {"cell": {"a": 5.082, "c": 9.59}, "sites": [["Ce", "1a", 0, 0, 0], ["Ce", "2e", 0, 0, 0.3415], ["Co", "2c", "1/3", "2/3", 0], ["Co", "3g", 0.5, 0, 0.5], ["Co", "6i", 0.5, 0, 0.2036], ["B", "4h", "1/3", "2/3", 0.3505]], "relaxed_in": "r²SCAN", "starting_structure": "a measured one from the Crystallography Open Database"}, "values": {"log_moment_slope_with_log_volume": 1.6, "hydrostatic_bulk_modulus_GPa": 177}, "ground_state": {"method": "r²SCAN", "program": "dft", "energy_above_hull_meV_per_atom": 14, "magnetic_order": "ferrimagnetic", "kind_of_order_is_decided_in_this_method": false}, "notes_on_the_results": {"notes": ["With 2% less and more volume (steps of 0.02 in ln V), and the shape and atoms relaxed, in the same magnetic order, the pressure changes by +3.69 and −3.38 GPa, which is a bulk modulus of 177 GPa. Each 1% of volume changes a by 0.36% and c by 0.28%.", "The integral of the spin density's size, which is 0.87 μB per atom, changes by −3.27% when squeezed and by +3.12% when stretched, so d ln m/d ln V is 1.60. The net moment changes by −0.116 and +0.099 μB per formula unit.", "Its elastic constants didn't settle whether the structure is mechanically stable, and these results are for it with its symmetry kept.", "The remaining notes are on the crystal's structure and ground state.", "The magnetic order is undecided, since the lowest states are too close to rank with confidence."]}, "run_times": {"this_property": ["r²SCAN relaxation in a fixed cell, 5 runs (18 atoms, 600 k-points, spin-polarised): from 91 s (1 step) to 5.6 min (4 steps) on 16 vCPUs (Intel Xeon), summing to 17 min."]}}